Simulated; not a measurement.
{"reaction": "TiCl4(NCMe) → TiCl4 + MeCN", "what": "Loss of NCMe from (acetonitrile)tetrachlorotitanium as a neutral molecule, in the gas", "ligands": {"NCMe": "acetonitrile"}, "about": "Each species is calculated as one uncharged molecule in vacuum, in its lowest form found, whatever its form in a real solid, liquid or vapour. Molecules are chosen to fill series, and some have never been made.", "series": ["Loss of NCMe from MCl4(NCMe) as a neutral molecule, in the gas", "Loss of L from TiCl4L as a neutral molecule, in the gas", "Loss of NCMe from Ti(NCMe)Z4 as a neutral molecule, in the gas"], "method": {"program": "The DFT code, in Gaussian basis sets, with all electrons and scalar relativity (X2C).", "structures": "Shapes, conformers and spins were searched with the learned potential OrbMol-v2. The lowest few of each spin were then relaxed in PBE0-D3(BJ), which also gave the harmonic vibrations. That used x2c-TZVPPall on C and H, and the energies' basis on other atoms.", "energies": "Single points on those structures, each with a search for lower electronic states, in x2c-TZVPPall (quadruple zeta from K on) with added diffuse functions, and with no counterpoise correction. Open shells are unrestricted, and so is a singlet where that lowers it. Each species has the spin that is lowest in ωB97M-V, which is the main method. ωB97M(2) is a double hybrid.", "CCSD(T)": "On restricted Hartree–Fock orbitals, in x2c-TZVPPall, plus MP2's change on going to x2c-QZVPPall with added diffuse functions. Hf to Hg instead have cc-pwCVTZ-PP and cc-pwCVQZ-PP, with core potentials. The valence is correlated, with any shells just under it, and the rest is frozen. It isn't extrapolated to a complete basis.", "thermal_terms": "An ideal gas at 1 bar, of rigid rotors with PBE0-D3(BJ)'s unscaled harmonic vibrations. The entropy of modes under about 100 cm⁻¹ is damped by Grimme's formula. Only one conformer counts, so entropies and free energies of floppy molecules are rough. All the methods share these terms, and the spin–orbit shift.", "charges_and_bond_orders": "Intrinsic charges and spin populations come from the DFT code's own form of intrinsic atomic orbitals, and bond orders are Wiberg–Mayer indices in similar orbitals.", "spin_orbit_coupling": "Only degenerate radicals' first-order lowering is counted, from their PBE0 orbitals, or for a free atom from the DFT code's built-in PBE atom."}, "check_against_measurements": "This reaction counts as unchecked, as the check had too few cases like it. On 25 measured binding enthalpies of neutral ligands (mostly CO on transition metals, and amines and ethers on group 13), ωB97M-V is off by a mean of 13 kJ/mol (12%), and misses the marks that were set beforehand.", "check_of_the_search": "Of 139 random reactions that were searched again, with 2.5 times the effort and other random starts, 0 of 263 species and 2 of 32 saddles came out over 4 kJ/mol lower. The largest fall in a barrier was 41 kJ/mol (13%). The reaction enthalpies moved by a mean of 0.1 kJ/mol (0.04%). That leaves out 1 whose repeat hadn't ended.", "products_less_reactants": {"enthalpy_at_298_K_kJ_per_mol": {"ωB97M-V": 32.5, "PBE0-D3(BJ)": 35.0, "r²SCAN-D4": 34.6, "ωB97M(2)": 34.1, "CCSD(T)": 34.1}, "agreement": "The 5 values agree on its sign. They span 2 kJ/mol, or 7% of ωB97M-V's.", "its_parts_kJ_per_mol": {"ωB97M-V electronic energy": 38.1, "spin–orbit shift": 0.0, "PBE0-D3(BJ) zero-point energy": -4.2, "heating to 298 K": -1.4}, "PBE0-D3(BJ)_entropy_at_298_K_J_per_mol_K": 136, "ωB97M-V_Gibbs_energy_at_1_bar_kJ_per_mol": {"298 K": -8, "500 K": -38, "700 K": -68}, "D3(BJ)_dispersion's_part_of_PBE0's_value_kJ_per_mol": 11.3}, "the_broken_bond_in_PBE0-D3(BJ)": {"ligand": "NCMe", "distances_Å": {"Ti–N": 2.267}, "bond_order": 0.27, "relaxed_force_constant_N_per_m": 60, "ligand's_intrinsic_charge_e": 0.14, "ligand's_Bader_charge_e": 0.05, "electronic_energy_to_part_the_unrelaxed_fragments_kJ_per_mol": 79, "their_relaxation_afterwards_kJ_per_mol": {"the rest": -38, "the ligand": 0}}, "ceilings_on_the_rate": {"method": "A rough ceiling, as no path was searched: the equilibrium constant, times the rate at which the two products would rejoin if every collision of hard spheres 5 Å across did so, and at most kT/h. A barrier to rejoining, a change of spin or the need to line up makes the real rate lower, perhaps by powers of ten. It's the forward rate alone, in the high-pressure limit, so a small molecule at a reactor's pressure can be far slower, and a surface far faster. The rates aren't checked against measurements, and an error of 10 kJ/mol changes one 8-fold at 300 °C. The methods share their entropies, whose error can be tenfold too, and isn't in the spread.", "200 °C": "In every method it's at the cap that kT/h sets, 10^13.0 per s, so the energies don't limit it.", "300 °C": "In every method it's at the cap that kT/h sets, 10^13.1 per s, so the energies don't limit it.", "400 °C": "In every method it's at the cap that kT/h sets, 10^13.1 per s, so the energies don't limit it."}, "species": [{"species": "TiCl4(NCMe)", "name": "(acetonitrile)tetrachlorotitanium", "formula": "C2H3Cl4NTi", "spin": "singlet", "starts_relaxed": {"by the learned potential": 48, "by DFT, until clearly higher": 3}, "in_PBE0-D3(BJ)": {"bonds_to_the_centre": [{"ligand": "Cl", "count": 4, "distances_Å": {"Ti–Cl": 2.193}, "bond_order": 1.04, "relaxed_force_constant_N_per_m": 228, "ligand's_intrinsic_charge_e": -0.32}, {"ligand": "NCMe", "count": 1, "distances_Å": {"Ti–N": 2.267}, "bond_order": 0.27, "relaxed_force_constant_N_per_m": 60, "ligand's_intrinsic_charge_e": 0.14}], "angles_degrees": {"Cl–Ti–Cl": [97, 98, 118], "Cl–Ti–N": [82, 83, 180]}, "centre's_charge_e": {"intrinsic": 1.2, "Bader": 2.12}, "dipole_moment_D": 8.23, "highest_filled_level_eV": -8.47, "orbital_gap_eV": 5.31, "zero_point_energy_kJ_per_mol": 138.7, "entropy_at_298_K_J_per_mol_K": 457, "strongest_harmonic_infrared_bands_[cm⁻¹,km/mol]": [[193, 16], [441, 213], [474, 339], [1457, 27], [2435, 88]], "atoms_Å": "Ti 0.000 0.000 0.000; Cl -0.334 2.167 0.004; Cl -0.629 -0.392 2.075; Cl 2.156 0.040 -0.452; Cl -1.399 -0.502 -1.626; C 0.732 -4.796 -0.011; C 0.514 -3.371 -0.008; N 0.342 -2.241 -0.005; H 1.793 -5.006 0.120; H 0.397 -5.217 -0.960; H 0.171 -5.255 0.804"}}, {"species": "TiCl4", "name": "titanium tetrachloride", "formula": "Cl4Ti", "spin": "singlet", "starts_relaxed": {"by the learned potential": 16, "by DFT, until clearly higher": 3}, "in_PBE0-D3(BJ)": {"bonds_to_the_centre": [{"ligand": "Cl", "count": 4, "distances_Å": {"Ti–Cl": 2.163}, "bond_order": 1.08, "relaxed_force_constant_N_per_m": 269, "ligand's_intrinsic_charge_e": -0.29}], "angles_degrees": {"Cl–Ti–Cl": [109]}, "centre's_charge_e": {"intrinsic": 1.18, "Bader": 2.06}, "dipole_moment_D": 0.0, "highest_filled_level_eV": -9.63, "orbital_gap_eV": 5.93, "zero_point_energy_kJ_per_mol": 15.2, "entropy_at_298_K_J_per_mol_K": 351, "strongest_harmonic_infrared_bands_[cm⁻¹,km/mol]": [[509, 438]], "atoms_Å": "Ti 0.000 0.000 0.000; Cl 1.561 -1.172 -0.932; Cl 0.659 2.050 0.199; Cl -0.437 -0.809 1.957; Cl -1.782 -0.070 -1.223"}}, {"species": "MeCN", "name": "acetonitrile", "formula": "C2H3N", "smiles": "CC#N", "spin": "singlet"}], "run_times": ["search over shapes, conformers and spins, with the learned potential OrbMol-v2, 3 runs (5 to 11 atoms): 12 to 36 s each on 4 vCPUs (AMD EPYC).", "PBE0-D3(BJ) relaxations and vibrations, in the DFT code (11 atoms): 294 s on 8 vCPUs (AMD EPYC).", "single points in four functionals, with PBE0's charges and bond orders, in the DFT code (11 atoms): 124 s on 8 vCPUs (AMD EPYC).", "PBE0-D3(BJ) relaxations and vibrations, in the DFT code, 2 runs (5 to 6 atoms): 22 to 136 s each on 4 vCPUs (AMD EPYC).", "single points in four functionals, with PBE0's charges and bond orders, in the DFT code, 2 runs (5 to 6 atoms): 14 to 36 s each on 4 vCPUs (AMD EPYC).", "CCSD(T) in a triple-zeta basis, and MP2 in a quadruple-zeta one, in the DFT code (11 atoms): 276 s on 16 vCPUs (AMD EPYC).", "CCSD(T) in a triple-zeta basis, and MP2 in a quadruple-zeta one, in the DFT code (5 atoms): 25 s on 8 vCPUs (AMD EPYC).", "CCSD(T) in a triple-zeta basis, and MP2 in a quadruple-zeta one, in the DFT code (6 atoms): 6 s on 4 vCPUs (AMD EPYC).", "PBE0-D3(BJ) single points of the two unrelaxed fragments, in the DFT code (5 atoms): 14 s on 4 vCPUs (AMD EPYC)."]}